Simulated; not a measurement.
{"formula": "Cs4KLiFe2F12", "space_group": "R-3m", "property": "orbital make-up of the electronic states", "method": {"name": "r²SCAN+U (U = 2.5 eV on Fe), with Löwdin's projections of the states", "program": "our DFT code", "known_error": "In our tests on eleven compounds of Cr to Ni, VASP's U, which acts on other orbitals than our DFT code's, gave the d states 1 to 9 points more of the valence edge, in one made the lowest empty state another band's, and moved the d states' centre up by up to 0.4 eV and the anion's p down by up to 0.6 in the five where those were compared, while another choice of orbitals often changes a share by 10 to 60% of itself."}, "notes": ["Our DFT code projects the states on free atoms' orbitals, made orthogonal by Löwdin's method, and our own script averages over energy, so counts and shares are approximate.", "A shell's centre is the mean energy of the middle 80% of its filled states, over all its element's atoms, and its marks are the means around their 10% and 90% points. Its count includes its share of the bonds, so a formally empty shell has one too.", "What a shell has below the lowest energy that is counted, as in the 2s bands of N, O and F, is left out, so its count can be short.", "Energies are from the valence-band top, and states are counted down to −12 eV, or −17 for Cs 5p and K 3p. A shell may have gaps between its marks, so its centre is a mean and needn't be a level. Weight in a distant band can pull a mark far out, and the centre too.", "The U lowers the filled states of the shell that it acts on and raises the empty ones, so these figures depend on its size.", "The shares of the highest filled and the lowest empty state are means over any states that are degenerate with them. Those within 0.3 eV can differ, since a flatter band nearby can outweigh that state.", "The rest of the states lies in shells that aren't named, such as most elements' outer s, or in no orbital, as between the atoms. Most metals' empty p shells aren't projected on, so their neighbours' counts and shares take in part of that weight.", "The empty d shell of Cs isn't projected on, so the other atoms' shares take in part of that weight.", "These states are calculated without spin–orbit coupling, which would split Cs 5p.", "The remaining notes are on the crystal's structure and ground state.", "In our tests on five chlorides and bromides, the gap in r²SCAN with a U was up to 1.5 eV too narrow. We have tested no fluoride, whose gap may be several eV too narrow.", "r²SCAN+U can choose the wrong magnetic order, or give one to a crystal that really has none."], "caution": "The crystal's structure or ground state is in some doubt; see the notes after the results.", "structure": {"cell": {"a": 6.344, "c": 30.877}, "sites": [["Cs", "6c", 0, 0, 0.1333], ["Cs", "6c", 0, 0, 0.2855], ["K", "3a", 0, 0, 0], ["Li", "3b", 0, 0, 0.5], ["Fe", "6c", 0, 0, 0.4159], ["F", "18h", 0.1384, 0.8616, 0.4565], ["F", "18h", 0.1457, 0.8543, 0.6184]], "relaxed_in": "r²SCAN+U (U = 2.5 eV on Fe)", "starting_structure": "a calculated one from the Materials Project"}, "values": {"filled_shells": {"Cs 5p": {"electrons_per_atom": 6.0, "centre_eV": -5.16, "lower_mark_eV": -5.5, "upper_mark_eV": -4.2}, "K 3p": {"electrons_per_atom": 6.0, "centre_eV": -10.04, "lower_mark_eV": -10.1, "upper_mark_eV": -10.0}, "Fe 3d": {"electrons_per_atom": 5.5, "centre_eV": -4.89, "lower_mark_eV": -5.9, "upper_mark_eV": -1.0}, "F 2p": {"electrons_per_atom": 5.8, "centre_eV": -1.83, "lower_mark_eV": -3.5, "upper_mark_eV": -0.9}}, "shares_within_0.3_eV_of_the_valence_band_top_percent": {"F 2p": 73, "Fe 3d": 25, "the rest": 3}, "shares_within_0.3_eV_of_the_conduction_band_bottom_percent": {"Fe 3d": 91, "F 2p": 8, "the rest": 1}, "shares_of_the_highest_filled_state_percent": {"F 2p": 73, "Fe 3d": 25, "the rest": 2}, "shares_of_the_lowest_empty_state_percent": {"Fe 3d": 92, "F 2p": 7, "the rest": 1}}, "ground_state": {"method": "r²SCAN+U", "program": "our DFT code", "energy_above_hull_meV_per_atom": 0, "magnetic_order": "antiferromagnetic", "kind_of_order_is_decided_in_this_method": false}, "notes_on_the_results": {"notes": ["The highest energy at which Cs 5p holds most of the states is −4.81 eV, and the next band begins 0.85 eV above that. The highest energy at which K 3p holds most of the states is −10.01 eV, and the next band begins 4.00 eV above that.", "The remaining notes are on the crystal's structure and ground state.", "The magnetic order is undecided, since the lowest states are too close to rank with confidence.", "The gap depends on the order: in r²SCAN+U and on the same k-points, another state, with a net moment of 10.0 μB per formula unit, has a gap that is 0.08 eV narrower."]}, "run_times": {"this_property": ["Our DFT code, r²SCAN+U single point with density of states (20 atoms, 5×5×5 k-mesh, 10×10×10 k-mesh for the density of states, spin-polarised): 1.7 min on 16 vCPUs (AMD EPYC)."]}}